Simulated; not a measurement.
{"formula": "Bi2Ge2O7", "space_group": "C2/m", "property": "electronic permittivity and Born charges", "method": {"name": "HSE06 perturbation theory, with the ions held, on the structure from r²SCAN", "program": "dft", "known_error": "In our tests of HSE06 on 19 crystals without moments, the electronic permittivity was typically 2% from the measured one, and at worst 35% too low."}, "notes": ["Those differ slightly, which adds to the error of any difference between the runs, and can by itself fail a check.", "The indices and the reflectance, at normal incidence, hold well below the gap and above the vibrations, and the polarisability is by Clausius and Mossotti's relation. A single permittivity is a mean over directions, and the single index and the reflectance follow from the mean electronic permittivity. The principal indices are listed lowest first, and the birefringence is their spread.", "Tensors have x along a and y in the plane of a and b, and a Born tensor is that of the atom at its site's listed position, with a row for each direction of the field. An element's sites are numbered in the structure's order.", "The structure's stability wasn't tested in HSE06.", "The values leave out spin–orbit coupling.", "The remaining notes are on the crystal's structure and ground state.", "With spin–orbit coupling a gap in r²SCAN is usually too narrow, so it needn't be nearer the real one than the gap without."], "caution": "The crystal's structure or ground state is in some doubt; see the notes after the results.", "values": {"electronic_permittivity": 4.13, "refractive_index": 2.03, "principal_refractive_indices": [1.97, 2.017, 2.105], "birefringence": 0.135, "reflectance_below_the_gap": 0.116, "electronic_polarisability_Å3_per_formula_unit": 19.8, "electronic_permittivity_tensor": [[4.43, 0, 0.02], [0, 4.07, 0], [0.02, 0, 3.88]], "born_charges_e": [{"site": "Bi", "mean": 4.51, "tensor": [[5.59, 0, -0.04], [0, 4.31, 0], [0.09, 0, 3.64]]}, {"site": "Ge", "mean": 3.83, "tensor": [[3.73, 0, 0.08], [0, 3.56, 0], [-0.13, 0, 4.2]]}, {"site": "O1", "mean": -2.4, "tensor": [[-4.19, 0, 0.67], [0, -1.4, 0], [0.8, 0, -1.59]]}, {"site": "O2", "mean": -2.48, "tensor": [[-1.74, 0, -1.03], [0, -2.8, 0], [-0.96, 0, -2.9]]}, {"site": "O3", "mean": -2.33, "tensor": [[-2.74, 0.02, 0.33], [0.39, -2.19, 1.0], [0.3, 0.99, -2.07]]}]}, "structure": {"cell": {"a": 7.324, "b": 9.102, "c": 4.935, "beta": 99.45}, "sites": [["Bi", "4g", 0, 0.2992, 0], ["Ge", "4i", 0.2296, 0, 0.4336], ["O", "2c", 0, 0, 0.5], ["O", "4i", 0.3816, 0, 0.7513], ["O", "8j", 0.2614, 0.1588, 0.2494]], "relaxed_in": "r²SCAN", "starting_structure": "a calculated one, made by putting other elements into a structure from the Materials Project or the Crystallography Open Database and relaxing it with the learned potential PET-OMat"}, "ground_state": {"method": "r²SCAN", "program": "dft", "energy_above_hull_meV_per_atom": 48, "magnetic_order": "none"}, "notes_on_the_results": {"notes": ["The remaining notes are on the crystal's structure and ground state.", "Learned potentials relaxed some other structures of this formula and put them higher, and DFT didn't calculate them, so one may still be lower.", "Without spin–orbit coupling, a wide gap in r²SCAN of an oxide of Bi is typically within about 10% of the measured edge of absorption."]}, "run_times": {"this_property": ["HSE06 single point (11 atoms, 24 k-points): 9 s on 16 vCPUs (AMD EPYC).", "HSE06 DFPT permittivity and Born charges with their ground state (11 atoms, 24 k-points): 8.2 min on 16 vCPUs (AMD EPYC).", "HSE06 DFPT permittivity and Born charges with their ground state (11 atoms, 135 k-points): 9.1 min on 32 vCPUs (AMD EPYC).", "r²SCAN DFPT permittivity and Born charges with their ground state (11 atoms, 24 k-points): 62 s on 4 vCPUs (AMD EPYC).", "r²SCAN DFPT permittivity and Born charges with their ground state (11 atoms, 96 k-points, further k-points of its own for the field's response): 16 s on 16 vCPUs (AMD EPYC).", "Together these used 7.2 vCPU-hours."]}}